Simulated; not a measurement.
{"material": "amorphous SiO₂/largely crystalline HfO₂ with an oxide layer of 50% B and 50% Lu", "family": "dipole layers between amorphous silica and largely crystalline hafnia", "design": {"dopant": "B", "codopant": "Lu", "share": 50}, "added_cations_1e14_per_cm2": {"B": 3.63, "Lu": 3.63}, "method": "Learned potentials made this structure. NEP89 quenched the two films, and PET-MAD relaxed them, and then, with every mass set to 25 u, melted the middle of the stack at 5000 K, held it at 3200 K for 4.5 ps, cooled it to 1400 K in 9 ps and then to 100 K, and relaxed it. r²SCAN at 500 eV (PAW, Γ point, dipole correction) then relaxed it for up to 12 steps, towards 0.12 eV/Å. Atoms tagged 0 stayed where the potentials put them, and those tagged 2 moved as one body. The undoped stacks' and crystalline oxides' values were calculated beforehand in the DFT code, with the same PAW files. A threshold shift is the vacuum step of a blank, which is the same stack with a layer of HfO₂, less this stack's.", "check_against_measurements": "This method missed its check: for six elements, differences between mean shifts were 0.32 V off, where 0.25 was allowed and predicting no change gives 0.44. That supports a large change's direction, and not its size. The other quantities are unchecked. No measured shift was compared for B. No measured shift was compared for Lu.", "limits": "There is no silicon channel, gate metal or fixed charge, and the layer was put at the interface by hand. The potentials have no explicit long-range electrostatics. PET-MAD's energies favour large dipoles more than r²SCAN's do, so it probably exaggerates differences between layers. The slab's free faces can set its gap. The melt's height is fixed by an assumed volume for each oxide, which the added thickness mostly repeats.", "note": "This is one small glass. Its step scatters from glass to glass by 0.6 to 1.2 V, depending on the layer, so only the mean of many is a prediction. A state's shares are as the DFT code divides it among the atoms, and another division would give other shares.", "zero_of_the_shifts": "The blank only adds HfO₂ to HfO₂, which should shift nothing, yet its vacuum step lies 0.26 ± 0.05 V from that of the stack with no layer, for an unknown cause. So the zero of these shifts is unsure by about that much, and those from the blank were mostly more negative than the measured ones. This layer's mean shift is negative from the blank and positive from the stack with no layer, so the calculation doesn't show which way it moves a threshold.", "threshold_shift_of_all_cells_V": {"mean": -0.141, "standard_error": 0.079, "cells": 125, "mean_from_the_stack_with_no_layer": 0.133}, "r2SCAN": {"vacuum_step_hafnia_less_silica_eV": -1.283, "slab_gap_eV": 4.438, "highest_filled_state_shares": {"O": 0.95, "Si": 0.0, "Hf": 0.05, "B": 0.0, "Lu": 0.0}, "lowest_empty_state_shares": {"O": 0.39, "Si": 0.0, "Hf": 0.61, "B": 0.0, "Lu": 0.0}, "threshold_shift_V": -0.132, "largest_force_left_eV_per_angstrom": 0.227, "dopants": {"B": {"effective_coordination_number": 2.93, "oxygen_bond_angstrom": 1.374, "share_of_its_oxygens_on_Si": 0.08, "share_of_its_oxygens_on_Hf": 0.67}, "Lu": {"effective_coordination_number": 4.81, "oxygen_bond_angstrom": 2.201, "share_of_its_oxygens_on_Si": 0.18, "share_of_its_oxygens_on_Hf": 0.71}}, "Si_O_Si_bridges": 46, "oxygens_on_one_Si": 4, "O_O_bonds": 0}, "structure_from_the_learned_potentials": {"cell_angstrom": [10.5, 10.5, 29.0], "elements": "O O O O O Si Si O Si Si Si O Si Si O O O Si O Si Si O O Si Si Si O O O O O Si O O O O O O O O Si O O O Si O O O O O O O O Si O O O Si Si O Si Si Si O Si O Si O O O O O Hf O O O Hf O Hf O O O O O O O Hf O O O Hf Hf O O O O Hf O O O O O O Hf Hf O Hf O Hf O O Hf O O Hf Hf O O Hf O Hf O Hf O Hf O Hf O O Hf O Hf O O Hf O O O O O O O Hf Hf B O Lu B Lu O Lu O B O O O Lu O B O O O O O", "tags": "10101100000011110010110100110001001100111010000101011100101101001011011021122222121211221221222121211111111222211122211221121112221212122121121111111111111111111111", "positions_angstrom": [[9.859, 7.285, 10.563], [6.463, 9.793, 5.329], [8.43, 5.967, 12.302], [7.145, 3.904, 5.71], [5.99, 5.175, 12.58], [9.278, 0.775, 9.05], [5.062, 9.721, 6.167], [4.737, 3.018, 6.253], [2.286, 0.317, 6.246], [1.471, 7.931, 7.515], [6.609, 5.971, 8.602], [3.157, 4.156, 7.983], [2.145, 5.668, 11.746], [9.703, 5.846, 11.289], [1.272, 8.189, 9.108], [4.781, 1.932, 15.973], [5.326, 6.929, 8.228], [5.747, 4.28, 6.444], [0.934, 9.174, 11.548], [3.699, 2.698, 7.443], [0.183, 8.65, 10.208], [4.907, 3.263, 11.16], [3.79, 0.089, 5.61], [4.7, 4.151, 12.502], [8.681, 3.822, 6.278], [6.807, 9.943, 8.596], [9.78, 9.892, 9.722], [2.542, 7.14, 12.177], [4.597, 8.189, 6.057], [6.177, 4.528, 7.995], [0.676, 4.201, 8.622], [4.015, 2.224, 10.236], [8.748, 3.639, 7.897], [8.982, 10.395, 5.39], [0.569, 5.414, 12.064], [6.787, 5.904, 10.185], [1.889, 9.407, 6.958], [8.011, 6.479, 7.881], [9.77, 2.136, 9.803], [7.646, 0.809, 8.978], [2.155, 4.197, 9.234], [4.516, 2.015, 8.662], [4.918, 3.608, 14.009], [9.978, 0.842, 7.606], [9.97, 1.032, 5.99], [5.452, 10.163, 7.706], [8.366, 7.775, 5.567], [2.51, 2.873, 10.125], [2.732, 6.909, 7.263], [3.339, 9.429, 12.699], [0.962, 0.732, 5.382], [4.299, 0.979, 13.885], [3.938, 0.895, 11.138], [1.99, 8.58, 12.633], [9.45, 2.54, 5.631], [2.49, 1.681, 7.12], [6.411, 7.689, 12.09], [7.912, 9.303, 5.908], [6.945, 9.17, 11.64], [6.674, 9.172, 10.005], [9.066, 6.73, 6.622], [6.909, 6.221, 11.751], [4.341, 6.862, 6.918], [4.889, 5.607, 6.013], [4.379, 0.133, 12.515], [9.337, 5.275, 5.94], [9.746, 3.628, 9.153], [5.909, 10.203, 12.324], [0.046, 7.358, 6.952], [2.387, 5.496, 10.155], [9.278, 4.664, 10.286], [7.828, 9.237, 7.542], [9.514, 9.414, 22.131], [1.004, 4.503, 18.518], [3.496, 3.607, 17.758], [0.126, 0.664, 21.852], [6.845, 7.664, 23.222], [5.694, 2.414, 23.661], [4.254, 2.412, 22.142], [2.886, 9.406, 23.604], [6.7, 6.136, 18.797], [0.441, 5.914, 23.667], [0.893, 9.306, 16.471], [5.694, 5.917, 23.661], [3.689, 5.834, 15.937], [0.896, 0.88, 18.092], [6.846, 4.165, 23.227], [2.884, 5.909, 23.615], [4.143, 9.343, 19.88], [0.127, 4.162, 21.855], [9.511, 2.414, 22.134], [2.836, 7.773, 19.537], [2.848, 0.662, 21.656], [5.374, 4.162, 21.846], [2.885, 2.404, 23.62], [9.175, 7.709, 17.868], [9.512, 5.914, 22.13], [3.992, 2.402, 19.972], [0.442, 2.411, 23.671], [0.474, 6.14, 15.971], [9.188, 2.706, 19.92], [3.968, 7.76, 17.78], [6.91, 6.22, 15.563], [3.638, 3.75, 15.701], [10.266, 5.969, 17.733], [6.448, 0.718, 17.745], [10.469, 9.377, 18.307], [5.375, 7.66, 21.836], [4.257, 5.91, 22.141], [2.851, 7.65, 21.656], [8.133, 2.418, 23.599], [8.031, 7.683, 19.539], [3.783, 0.67, 18.091], [3.614, 5.884, 19.911], [1.594, 7.659, 23.241], [1.592, 4.159, 23.247], [8.102, 4.164, 21.642], [8.992, 4.326, 17.827], [5.413, 6.215, 17.116], [8.101, 0.668, 21.642], [6.842, 0.665, 23.225], [9.208, 5.987, 19.978], [2.475, 0.745, 19.598], [8.133, 9.415, 23.592], [2.704, 4.048, 19.565], [1.309, 7.298, 18.27], [5.127, 2.341, 18.072], [2.849, 4.152, 21.663], [0.443, 9.412, 23.668], [4.258, 9.41, 22.133], [1.426, 2.463, 19.883], [1.594, 0.66, 23.243], [8.074, 8.306, 15.052], [0.13, 7.665, 21.847], [7.895, 4.327, 19.526], [5.694, 9.414, 23.655], [8.134, 5.918, 23.594], [9.395, 9.106, 20.049], [8.104, 7.662, 21.64], [8.202, 2.627, 14.855], [6.405, 3.173, 19.238], [5.372, 0.664, 21.84], [10.411, 2.739, 18.411], [5.015, 9.555, 17.79], [9.247, 1.921, 15.3], [8.418, 9.406, 12.2], [9.508, 9.274, 13.972], [4.519, 0.782, 15.248], [2.005, 7.482, 16.036], [6.896, 9.292, 18.833], [1.113, 0.908, 15.924], [1.553, 9.437, 19.654], [7.498, 10.423, 18.204], [6.189, 8.093, 16.584], [8.789, 0.092, 17.935], [1.17, 8.493, 14.014], [6.852, 4.154, 14.891], [5.73, 4.172, 16.686], [7.141, 7.615, 15.674], [9.774, 0.755, 14.686], [4.431, 10.064, 15.842], [2.14, 2.638, 15.337], [3.177, 4.707, 12.54], [10.014, 2.29, 16.401]]}, "structure_after_r2SCAN": {"cell_angstrom": [10.5, 10.5, 29.0], "elements": "O O O O O Si Si O Si Si Si O Si Si O O O Si O Si Si O O Si Si Si O O O O O Si O O O O O O O O Si O O O Si O O O O O O O O Si O O O Si Si O Si Si Si O Si O Si O O O O O Hf O O O Hf O Hf O O O O O O O Hf O O O Hf Hf O O O O Hf O O O O O O Hf Hf O Hf O Hf O O Hf O O Hf Hf O O Hf O Hf O Hf O Hf O Hf O O Hf O Hf O O Hf O O O O O O O Hf Hf B O Lu B Lu O Lu O B O O O Lu O B O O O O O", "tags": "10101100000011110010110100110001001100111010000101011100101101001011011021122222121211221221222121211111111222211122211221121112221212122121121111111111111111111111", "positions_angstrom": [[9.808, 7.31, 10.54], [6.463, 9.793, 5.329], [8.378, 6.008, 12.291], [7.145, 3.904, 5.71], [5.899, 5.143, 12.478], [9.255, 0.792, 9.044], [5.062, 9.721, 6.167], [4.737, 3.018, 6.253], [2.286, 0.317, 6.246], [1.471, 7.931, 7.515], [6.609, 5.971, 8.602], [3.157, 4.156, 7.983], [2.106, 5.721, 11.721], [9.653, 5.882, 11.285], [1.243, 8.189, 9.093], [4.129, 2.071, 15.828], [5.326, 6.929, 8.228], [5.747, 4.28, 6.444], [0.914, 9.234, 11.454], [3.699, 2.698, 7.443], [0.133, 8.664, 10.167], [4.798, 3.153, 11.239], [3.79, 0.089, 5.61], [4.628, 4.146, 12.515], [8.681, 3.822, 6.278], [6.807, 9.943, 8.596], [9.71, 9.886, 9.687], [2.518, 7.205, 12.116], [4.597, 8.189, 6.057], [6.177, 4.528, 7.995], [0.676, 4.201, 8.622], [3.951, 2.172, 10.221], [8.748, 3.639, 7.897], [8.982, 10.395, 5.39], [0.532, 5.494, 12.066], [6.817, 5.898, 10.165], [1.889, 9.407, 6.958], [8.011, 6.479, 7.881], [9.758, 2.144, 9.8], [7.625, 0.824, 8.955], [2.15, 4.193, 9.229], [4.516, 2.015, 8.662], [4.745, 3.759, 14.076], [9.978, 0.842, 7.606], [9.97, 1.032, 5.99], [5.452, 10.163, 7.706], [8.366, 7.775, 5.567], [2.466, 2.854, 10.098], [2.732, 6.909, 7.263], [3.123, 9.531, 12.843], [0.962, 0.732, 5.382], [4.177, 1.185, 13.666], [3.821, 0.771, 10.993], [1.853, 8.597, 12.595], [9.45, 2.54, 5.631], [2.49, 1.681, 7.12], [6.276, 7.643, 12.042], [7.912, 9.303, 5.908], [6.806, 9.13, 11.633], [6.616, 9.177, 9.993], [9.066, 6.73, 6.622], [6.85, 6.196, 11.738], [4.341, 6.862, 6.918], [4.889, 5.607, 6.013], [4.221, 0.129, 12.437], [9.337, 5.275, 5.94], [9.743, 3.637, 9.158], [5.728, 10.12, 12.311], [0.046, 7.358, 6.952], [2.381, 5.498, 10.144], [9.283, 4.675, 10.291], [7.828, 9.237, 7.542], [8.474, 9.505, 21.82], [-0.044, 4.521, 18.198], [2.51, 3.669, 17.41], [-0.913, 0.755, 21.54], [5.805, 7.755, 22.911], [4.654, 2.505, 23.35], [3.214, 2.503, 21.83], [1.846, 9.496, 23.292], [5.71, 6.265, 18.596], [-0.598, 6.005, 23.356], [-0.045, 9.305, 16.149], [4.654, 6.008, 23.35], [2.897, 5.895, 15.66], [-0.053, 0.863, 17.84], [5.806, 4.256, 22.916], [1.845, 6.0, 23.304], [3.13, 9.492, 19.568], [-0.913, 4.253, 21.543], [8.471, 2.505, 21.823], [1.876, 7.842, 19.23], [1.809, 0.753, 21.345], [4.334, 4.253, 21.534], [1.846, 2.496, 23.309], [8.23, 7.771, 17.58], [8.473, 6.005, 21.819], [2.956, 2.464, 19.665], [-0.598, 2.502, 23.36], [-0.495, 6.243, 15.656], [8.179, 2.816, 19.58], [3.025, 7.886, 17.464], [6.207, 6.324, 15.517], [3.035, 3.822, 15.336], [9.29, 6.019, 17.405], [5.485, 0.869, 17.664], [9.487, 9.453, 18.004], [4.336, 7.751, 21.525], [3.217, 6.001, 21.83], [1.812, 7.741, 21.344], [7.093, 2.509, 23.288], [7.071, 7.757, 19.246], [2.721, 0.746, 17.682], [2.615, 5.946, 19.593], [0.554, 7.75, 22.929], [0.552, 4.25, 22.936], [7.062, 4.255, 21.331], [7.883, 4.364, 17.345], [4.544, 6.355, 16.87], [7.062, 0.759, 21.331], [5.803, 0.756, 22.913], [8.23, 6.034, 19.643], [1.511, 0.765, 19.29], [7.093, 9.506, 23.281], [1.686, 4.123, 19.21], [0.374, 7.253, 17.998], [4.164, 2.476, 17.909], [1.81, 4.243, 21.352], [-0.597, 9.503, 23.357], [3.219, 9.501, 21.822], [0.438, 2.509, 19.548], [0.554, 0.751, 22.931], [7.357, 8.418, 14.957], [-0.91, 7.756, 21.535], [6.904, 4.394, 19.214], [4.654, 9.505, 23.343], [7.094, 6.009, 23.283], [8.421, 9.195, 19.735], [7.064, 7.753, 21.328], [7.658, 2.522, 14.671], [5.393, 3.252, 19.162], [4.332, 0.755, 21.528], [9.458, 2.713, 18.108], [4.103, 9.677, 17.478], [8.796, 1.936, 15.018], [8.269, 9.36, 12.21], [9.121, 9.173, 14.121], [3.998, 0.964, 15.012], [1.206, 7.421, 15.832], [5.976, 9.382, 18.555], [0.697, 0.975, 15.764], [0.566, 9.45, 19.338], [6.558, 10.561, 18.02], [5.308, 8.232, 16.304], [7.843, 0.272, 17.701], [0.893, 8.398, 13.881], [6.545, 4.151, 15.335], [4.886, 4.298, 16.713], [6.383, 7.738, 15.529], [9.384, 0.781, 14.485], [3.691, 10.255, 15.552], [1.673, 2.602, 14.826], [3.084, 4.72, 12.544], [9.584, 2.463, 16.059]]}, "run_times": ["melt and quench of 2 cells with the learned potential PET-MAD, 64 runs (164 atoms): 3,859 to 5,714 s each on 4 vCPUs (AMD EPYC, Intel Xeon).", "r²SCAN relaxation, 127 runs (164 atoms): 118 to 786 s each on 16 vCPUs (AMD EPYC, Intel Xeon).", "HSE06 single point, 4 runs (164 atoms): 453 to 815 s each on 16 vCPUs (AMD EPYC, Intel Xeon)."]}